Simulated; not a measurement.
{"formula": "Nd4Cu2O7", "space_group": "C2/m", "property": "lattice thermal conductivity", "of": {"temperature_K": 600}, "method": {"name": "the phonons' Boltzmann equation with three-phonon, four-phonon and isotope scattering, and wave-like tunnelling between branches, on forces from r²SCAN", "program": "Our DFT code, phono3py 4.13 and FourPhonon 1.3, with our own scripts for the force constants", "known_error": "In our tests near 300 K, some in PBEsol, crystals that were too anharmonic for this method or had imaginary modes came out at 0.3 to 4 times the measured value."}, "notes": ["The crystal is taken as perfectly ordered, and any mixing of its elements on one kind of site, as in a solid solution, would usually lower the conductivity, and greatly if their masses differ widely.", "An element's sites are numbered in the order in which the structure lists them.", "Wavevectors q are in the reciprocal axes of the conventional cell.", "Our tests of these vibrations against measurement had no crystal with a partly filled 4f shell in the core.", "The remaining notes are on the crystal's structure and ground state.", "Nd is calculated as trivalent, with its 4f electrons held in the core, so their moment and levels are left out. Its PAW file is pslibrary's, regenerated with an added f projector that was set by agreement with VASP.", "r²SCAN binds monovalent Cu in oxides too weakly against divalent Cu and the metal, by about 0.1 eV for each Cu atom in our test against measurement. So it makes Cu₂O unstable against CuO and Cu, though the real one is stable.", "r²SCAN puts Cu's and Ag's filled d levels too high, so such a compound's gap is typically 0.8 to 1.5 eV too narrow, and can close."], "caution": "Some of these results are doubtful; see the notes after them.", "structure": {"cell": {"a": 12.765, "b": 3.772, "c": 8.484, "beta": 109.48}, "sites": [["Nd", "4i", 0.3421, 0, 0.6812], ["Nd", "4i", 0.3573, 0, 0.1667], ["Cu", "2a", 0, 0, 0], ["Cu", "2c", 0, 0, 0.5], ["O", "2b", 0, 0.5, 0], ["O", "4i", 0.0093, 0, 0.292], ["O", "4i", 0.2534, 0, 0.8805], ["O", "4i", 0.2747, 0, 0.3846]], "relaxed_in": "r²SCAN", "starting_structure": "a calculated one from the Materials Project"}, "values": {"conductivity_W_per_m_K": null}, "ground_state": {"method": "r²SCAN", "program": "our DFT code", "energy_above_hull_meV_per_atom": 38, "magnetic_order_without_4f_moments": "none"}, "notes_on_the_results": {"notes": ["The conductivity isn't settled, since at 600 K the calculated widths of its phonons are on average 12.3% of their frequencies, and we trust this perturbation theory only up to 8%. Without four-phonon scattering, whose calculated rates are unsure once they are so high, the mean width would be 6.4%. The fitted force constants give no imaginary phonon.", "The solution itself came to 1.69 W/(m K), as a mean over directions. That and the figures below may be far off, and count as no values. In our tests, crystals that were too anharmonic mostly came out at 0.4 to 0.9 times their measured conductivities, but CuI at 4 times. The force constants were fitted to the forces in 108 randomly displaced supercells, with Born charges found by perturbation theory in our DFT code with r²SCAN.", "By direction, the solution came to 1.05 W/(m K) along a, 2.21 along b and 1.93 along c, and its principal values are 0.91, 1.93 and 2.21. The lowest lies 2° from the normal to b and c.", "The heat capacity is 2.67 MJ/(m³ K). In displacements as large as classical thermal motion's, the cubic forces are 25% of the harmonic ones. The strongest bonds set that figure, which says little of a loosely held atom. Over all the modes, most of which carry little heat, the phonons' widths are on average 12.3% of their frequencies, and would be 6.4% without four-phonon scattering. Four-phonon collisions make 26% of the scattering of those that carry the heat.", "Half of the heat is carried by phonons below 94 cm⁻¹, and nine tenths below 437, in a spectrum that reaches 669. Half is carried by free paths of over 1.6 nm, in modes that hold 3.7% of the heat capacity. Half is carried by phonons that are faster than 2.7 km/s, and half by those that live longer than 0.87 ps. These medians follow whichever modes still carry the heat, so more scattering can raise them. Those figures are of the mean over directions. In the worst one, half of the heat is carried by modes that hold 0.35% of the heat capacity, and the carriers' velocities have a median component that way of 1.7 km/s, and their lifetimes a median of 1.8 ps. In the best, those are 2.6%, 2.2 km/s and 0.79 ps.", "By frequency, in steps of 100 cm⁻¹ from zero, the shares of the heat are 52, 16, 4, 12, 11 and 4%, with 1% above 600. By branch, counted from the lowest at each wavevector, the first 6 carry 11, 29, 6, 3, 1 and 2%, and the other 33 together 48%.", "These are the 8 modes with the largest shares of the heat on this mesh of 546 wavevectors, each with its number of equivalent wavevectors, its frequency, speed and lifetime, and their joint share: branch 2 at q = (0, 1/13, 0), ×2, 22 cm⁻¹, 3.2 km/s, 61 ps, 7.5%; branch 2 at q = (0, 0, 1/7), ×2, 19 cm⁻¹, 3.2 km/s, 40 ps, 4.1%; branch 2 at q = (1/3, 1/13, −1/7), ×4, 35 cm⁻¹, 3.1 km/s, 7.9 ps, 1.8%; branch 2 at q = (0, 2/13, 0), ×2, 43 cm⁻¹, 3.0 km/s, 17 ps, 1.4%; branch 1 at q = (0, 0, 1/7), ×2, 14 cm⁻¹, 3.1 km/s, 14 ps, 1.3%; branch 2 at q = (1/3, 1/13, 0), ×4, 35 cm⁻¹, 3.0 km/s, 6.1 ps, 1.3%; branch 3 at q = (0, 0, 1/7), ×2, 31 cm⁻¹, 5.3 km/s, 4.7 ps, 1.3%; branch 2 at q = (1/3, 0, −1/7), ×2, 27 cm⁻¹, 2.8 km/s, 10 ps, 1.2%. The modes nearest Γ also stand for the longer waves that the mesh misses, so their shares, and those of the lowest frequencies, depend on the mesh. The four-phonon rates are sampled at random, so the lifetime and share of a mode that is scattered mostly that way can be far off.", "It would be 39% higher without four-phonon scattering, the same with one isotope of each element, and 1% lower by relaxation times, which treat every collision as resisting the flow. Tunnelling between modes gives 33% of it, or 0.56 W/(m K), which is left out of the shares of the heat above. Our own correction for the longest sound waves, which phono3py's mesh samples poorly, gives 7% of the conductivity. In grains of 100 nm, whose walls scatter every phonon, it is 1.54 W/(m K), or 91% as much. That includes 0.56 W/(m K) of tunnelling, which was calculated again with the walls' scattering added to the modes' widths. Of the heat in those grains, tunnelling aside, half is carried below 115 cm⁻¹ and nine tenths below 447, and the lowest three branches carry 37%. With tunnelling, the conductivity within such a grain is 0.99 W/(m K) along a, 1.96 along b and 1.78 along c. Tunnelling isn't calculated again for the mean values without four-phonon scattering and with one isotope of each element, but is held at 0.56 W/(m K).", "By the fitted force constants, the lowest optical mode at Γ is 61 cm⁻¹, with 49% of its kinetic energy on Nd (32% on Nd1 and 17% on Nd2), 30% on Cu (17% on Cu2 and 13% on Cu1) and 21% on O; and the lowest mode of the waves that double the cell, at the zone-boundary point q = (1, 0, 0), is 42 cm⁻¹, moving the atoms mostly along c, with 91% of its kinetic energy on Nd (49% on Nd1 and 42% on Nd2). A mode can be low because its atoms are heavy, so these shares needn't show which atom is held most loosely.", "At 600 K its phonons are strongly damped. Heat then also shifts their frequencies, which is left out, and can change the value by a third or more. The 4f levels of Nd, which scatter phonons and hold heat in a real crystal, are left out.", "A separate calculation of its harmonic spectrum, by frozen waves, found no imaginary mode at its own wavevectors."]}, "run_times": {"this_property": ["Drawing of randomly displaced supercells: 1 s on 4 vCPUs (AMD EPYC).", "Our DFT code, r²SCAN single point, 88 runs: from 8 s (52 atoms, 2×2×2 k-mesh) to 46 s (65 atoms, 24 k-points) on 16 vCPUs, summing to 22 min.", "Our DFT code, r²SCAN single point, 24 runs (39 atoms): from 20 s (2×2×2 k-mesh) to 37 s (12 k-points) on 4 vCPUs (AMD EPYC), summing to 11 min.", "Our DFT code, r²SCAN DFPT permittivity and Born charges with their ground state (13 atoms, 108 k-points, 160-point k-mesh for the field's response in a reduced basis): 1.8 min on 16 vCPUs (AMD EPYC).", "phono3py and FourPhonon, phonon Boltzmann transport with three-phonon scattering and randomly sampled four-phonon processes, after a fit of force constants to given forces (13 atoms, 546 three-phonon q-points): 5.9 min on 16 vCPUs (AMD EPYC).", "Together these used 8.7 vCPU-hours."]}}